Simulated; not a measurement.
{"formula": "ZrTi2ZnN", "space_group": "P4/mmm", "property": "electric field gradients and quadrupole couplings", "method": {"name": "r²SCAN", "program": "dft", "known_error": "In our tests on 74 crystals, none a known magnet or with a U, 83 quadrupole couplings lay typically 10% from the measured ones, but small ones can be far off, and in four salts with nearly degenerate d orbitals Fe's Mössbauer splittings were mostly 1.6 to 3 times too large."}, "notes": ["The gradients are for atoms at rest. Vzz is the tensor's principal value of largest size. A coupling is the size of eQVzz/h, for the isotope's tabulated quadrupole moment Q (Stone, IAEA, INDC(NDS)-0833, 2021).", "The gradients are those of the magnetic state, whose order, uneven filling of the orbitals or slight distortion can give a site a gradient or an asymmetry that the structure's symmetry forbids. Where it makes a site's atoms differ, the largest is given. An NQR line leaves out the hyperfine field of that order, which would split it."], "caution": "Some of these results are doubtful; see the notes after them.", "values": {"sites": {"Zr": {"Vzz_1e21_V_per_m2": -11.0, "asymmetry": 0.0, "isotope": "91Zr", "quadrupole_coupling_size_MHz": 46.9, "highest_NQR_line_MHz": 14.1}, "Ti": {"Vzz_1e21_V_per_m2": -9.5, "asymmetry": 0.21, "isotope": "49Ti", "quadrupole_coupling_size_MHz": 56.7, "highest_NQR_line_MHz": 12.1}, "Zn": {"Vzz_1e21_V_per_m2": 1.66, "asymmetry": 0.0, "isotope": "67Zn", "quadrupole_coupling_size_MHz": 4.89, "highest_NQR_line_MHz": 1.47}, "N": {"Vzz_1e21_V_per_m2": 0.7, "asymmetry": 0.0, "Vzz_axis": "along c (towards a neighbouring Zr)", "isotope": "14N", "quadrupole_coupling_size_MHz": 0.346, "highest_NQR_line_MHz": 0.26}}}, "structure": {"cell": {"a": 4.093, "c": 4.47}, "sites": [["Zr", "1a", 0, 0, 0], ["Ti", "2e", 0, 0.5, 0.5], ["Zn", "1c", 0.5, 0.5, 0], ["N", "1b", 0, 0, 0.5]], "relaxed_in": "r²SCAN", "starting_structure": "a calculated one from the Alexandria database"}, "ground_state": {"method": "r²SCAN", "program": "dft", "energy_above_hull_meV_per_atom": 57, "magnetic_order": "ferromagnetic", "kind_of_order_is_decided_in_this_method": false}, "notes_on_the_results": {"notes": ["By Löwdin's projections, N's p orbital along the axis of Vzz holds 1.42 electrons, and the two across it 1.44 each on average. These counts move charge from anions to cations, so they compare only between sites with like neighbours, and to about 0.03 electron. In our tests an imbalance of under 0.2 electron followed the gradient poorly.", "At Zr, Ti and Zn, a coarser mesh of k-points may change the gradient by up to a quarter, or by 0.04 × 10²¹ V/m² where it is small.", "The remaining notes are on the crystal's structure and ground state.", "The magnetic order is undecided, since the lowest states are too close to rank with confidence. DFT often gives a metal weak moments that the real one lacks, so this one's may not be real."]}, "run_times": {"this_property": ["r²SCAN single point with electric field gradients (5 atoms, 5,096 k-points, spin-polarised): 35 s on 16 vCPUs (AMD EPYC).", "r²SCAN single point with electric field gradients (5 atoms, 2,420 k-points, spin-polarised): 41 s on 4 vCPUs (AMD EPYC).", "r²SCAN single point (5 atoms, 1,152 k-points, spin-polarised): 38 s on 4 vCPUs (AMD EPYC).", "Together these used 15 vCPU-minutes."]}}